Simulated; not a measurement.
{"formula": "KCaDyCl6", "space_group": "P-31c", "property": "relaxed structure and formation energy", "method": {"name": "r²SCAN+rVV10", "program": "our DFT code"}, "notes": ["A learned potential took the relaxation's first steps, and DFT finished it. No distortion of lower symmetry was looked for, except any that an order of spins or orbitals brings, so the crystal may be unstable against one.", "The hull is built from a list of measured and predicted phases of these elements, in the same method. Most of those were relaxed by a learned potential and then loosely by DFT, which in a few left the potential's cell as it was.", "The formation energy is relative to bcc K, fcc Ca, hcp Dy (taken without spin, though weak 5d moments would lower that metal by about 20 meV per atom in r²SCAN with 4f frozen) and Cl₂ molecules.", "Our list of phases has no other structure of this formula, so none was compared.", "Dy is calculated as trivalent, with its 4f electrons held in the core, so their moment and levels are left out. Its PAW file is pslibrary's, regenerated with an added f projector that was set by agreement with VASP.", "Holding 4f in the core leaves false steps in formation energy from one lanthanide to the next. The energy above the hull mostly cancels these steps. A frozen 4f shell overstates the lanthanides' contraction. In our r²SCAN tests against measured cells, insulators' volumes were typically 2% too large with Pr or Nd and 1 to 2% too small with Dy to Tm, against 0.5% too large with Y, La or Lu.", "The gap in r²SCAN+rVV10 is usually too narrow, but the 4f levels that are left out, above all Pr's and Tb's, can really lie inside a wide gap, and make the real one narrower still."], "values": {"formation_energy_eV_per_atom": -2.662, "energy_above_hull_meV_per_atom": 23, "band_gap_eV": 5.89, "gap_is_direct": false, "least_direct_gap_eV": 5.93, "density_g_per_cm3": 2.76, "volume_Å3_per_atom": 30.39, "magnetic_order_without_4f_moments": "none", "dimensions_of_bonding": 3, "is_polar": false, "nearest_neighbours_Å": {"Dy–Cl": 2.64, "Ca–Cl": 2.73, "K–Cl": 3.1}, "neighbours": {"K": "6 Cl at 3.10 Å [KCl₆ octahedron]", "Ca": "6 Cl at 2.73 Å [CaCl₆ octahedron, angles 80 to 95°]", "Dy": "6 Cl at 2.64 Å [DyCl₆ octahedron, angles 84 to 95°]", "Cl": "1 Dy at 2.64 Å, 1 Ca at 2.73 Å and 1 K at 3.10 Å"}, "lowest_mixture_of_other_formulas": [{"formula": "KDy2Cl7", "space_group": "P2_1/c", "share_of_atoms": 0.37, "formation_energy_eV_per_atom": -2.662, "structure_is_from": "the Materials Project"}, {"formula": "CaCl2", "space_group": "Pbca", "share_of_atoms": 0.333, "formation_energy_eV_per_atom": -2.808, "structure_is_by_analogy": true}, {"formula": "K2DyCl5", "space_group": "Pnma", "share_of_atoms": 0.296, "formation_energy_eV_per_atom": -2.576, "structure_is_from": "the Materials Project"}], "energy_above_that_mixture_meV_per_atom": 23}, "structure": {"cell": {"a": 7.008, "c": 12.86}, "sites": [["K", "2b", 0, 0, 0], ["Ca", "2c", "1/3", "2/3", 0.25], ["Dy", "2d", "2/3", "1/3", 0.25], ["Cl", "12i", 0.0096, 0.3729, 0.6335]], "relaxed_in": "r²SCAN+rVV10", "before_relaxation": {"source": "a calculated one from the Alexandria database", "space_group": "P-31c", "cell": {"a": 7.105, "c": 13.531}, "sites": [["K", "2b", 0, 0, 0], ["Ca", "2c", "1/3", "2/3", 0.25], ["Dy", "2d", "2/3", "1/3", 0.25], ["Cl", "12i", 0.0107, 0.3746, 0.6389]]}}, "notes_on_the_results": {"notes": ["Through its 6 Cl, Ca shares edges with 3 Dy. Through its 6 Cl, Dy shares edges with 3 Ca. That count leaves out K.", "The CaCl₂ in the mixture lies 10 meV per atom below a measured form, which is in space group Pnnm (COD 1011280).", "The relaxed crystal is itself among the listed phases, one from Alexandria.", "No moments survive from a start with parallel spins.", "The band gap is indirect, from a point near k = (0.22, 0, 0) to M. At their nearest, the two edges' k-points lie 0.29 Å⁻¹ apart. The least direct gap lies at M. Here k is in the reciprocal axes of the conventional cell."], "on_the_method": {"known_error": "On compounds with a large volume per atom in our tests, it missed measured formation enthalpies by 0.06 eV per atom and volumes by 1.7% on average. Its competing phases and elements may have used any of our builds. Put on one zero, their energies agreed within 0.13 meV per atom in nine of ten, but about one magnetic run in fifty ended in another state."}}, "run_times": {"relaxation_and_ground_state": ["The learned potential PET-OMat, first guess at the structure, which DFT may not use (18 atoms): 11 s on 4 vCPUs (AMD EPYC).", "Our DFT code, r²SCAN+rVV10 single point (18 atoms, 32 k-points, spin-polarised): 8 s on 16 vCPUs (Intel Xeon).", "Our DFT code, r²SCAN+rVV10 single point (18 atoms, 75 k-points): 23 s on 4 vCPUs (Intel Xeon).", "Our DFT code, r²SCAN+rVV10 relaxation (18 atoms, 32 k-points, 6 steps): 14 s on 16 vCPUs (Intel Xeon).", "Our DFT code, r²SCAN+rVV10 single point with band energies, 2 runs (18 atoms, 32 k-points): 10 s (bands at 18 k-points) and 18 s (bands at 26 k-points) on 16 vCPUs (Intel Xeon).", "Together these used 16 vCPU-minutes."]}}